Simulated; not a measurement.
{"formula": "ZnNpO4", "space_group": "Cmmm", "property": "relaxed structure and formation energy", "method": {"name": "r²SCAN+U (U = 1 eV on Np)", "program": "dft", "known_error": "On 18 oxides and halides of Np and Pu in our tests, each left out of the fit of its elements' energies, it missed measured formation enthalpies by 0.04 eV per atom on average, but, partly against estimated enthalpies, it put some halides 0.05 to 0.27 too low."}, "notes": ["A learned potential took the relaxation's first steps, and DFT finished it. No distortion of lower symmetry was looked for, except any that an order of spins or orbitals brings, so the crystal may be unstable against one.", "The values with spin–orbit coupling rest on a further run, with no atom moved and the spins started along c. All the others leave it out.", "The hull is built from a list of measured and predicted phases of these elements, in the same method. Most of those were relaxed by a learned potential and then loosely by DFT, which in a few left the potential's cell as it was.", "The energies of the metals with a U, and of O₂, F₂ and Cl₂, each have a shift that is fitted to measured formation enthalpies.", "A label such as O1 counts that element's sites, in the structure's order.", "The formation energy is relative to hcp Zn, Np's fitted energy and O₂'s fitted energy.", "Our list of phases has no other structure of this formula, so none was compared.", "The moments on neptunium are the spins alone, without the orbital moment, which opposes the spin and is usually as large or larger. The real moments on neptunium, and their order, may be quite different, or they may vanish.", "Neptunium has no stable isotope, so this crystal is radioactive.", "Its gap is called direct or indirect in the zone of the magnetic cell, which is twice as large as the crystal's primitive cell and folds its bands.", "The formation energy isn't corrected for spin–orbit coupling.", "In our tests on NpO₂ and PuO₂, the gap in r²SCAN+U was 0.9 to 1.4 eV too narrow (against the measured gaps in McCleskey et al., J. Appl. Phys. 113, 013515, 2013).", "With spin–orbit coupling a gap in r²SCAN+U is usually too narrow, so it needn't be nearer the real one than the gap without.", "r²SCAN+U can choose the wrong magnetic order, or give one to a crystal that really has none."], "caution": "Some of these results are doubtful; see the notes after them.", "values": {"formation_energy_eV_per_atom": -2.474, "energy_above_hull_meV_per_atom": 0, "band_gap_eV": 1.81, "gap_is_direct": false, "least_direct_gap_eV": 1.91, "density_g_per_cm3": 8.23, "volume_Å3_per_atom": 12.32, "magnetic_order": "antiferromagnetic", "kind_of_order_is_decided_in_this_method": true, "net_moment_μB_per_formula_unit": 0.0, "band_gap_with_spin_orbit_eV": 1.58, "dimensions_of_bonding": 3, "is_polar": false, "nearest_neighbours_Å": {"Np–O": 1.91, "Zn–O": 1.96}, "neighbours": {"Zn": "6 O (2 at 1.96 and 4 at 2.21 Å, the nearest two 180° apart) [ZnO₆ octahedron, uneven bonds, angles 76 to 104°]", "Np": "6 O (2 at 1.91 and 4 at 2.17 Å, the nearest two 180° apart) [NpO₆ octahedron, uneven bonds, angles 73 to 107°]", "O1": "1 Np at 1.91 Å and 2 Zn at 2.21 Å", "O2": "1 Zn at 1.96 Å and 2 Np at 2.17 Å"}, "shortest_distances_of_other_pairs_Å": {"Zn–Zn": 3.49, "Np–Np": 3.49, "Zn–Np": 3.69}, "lowest_mixture_of_other_formulas": [{"formula": "NpO3", "space_group": "I4/mcm", "share_of_atoms": 0.667, "formation_energy_eV_per_atom": -2.846, "structure_is_by_analogy": true}, {"formula": "ZnO", "space_group": "P6_3mc", "share_of_atoms": 0.333, "formation_energy_eV_per_atom": -1.71, "structure_is_from": "the Materials Project"}], "energy_above_that_mixture_meV_per_atom": -7}, "structure": {"cell": {"a": 6.525, "b": 6.493, "c": 3.491}, "sites": [["Zn", "2a", 0, 0, 0], ["Np", "2c", 0.5, 0, 0.5], ["O", "4h", 0.2079, 0, 0.5], ["O", "4i", 0, 0.3017, 0]], "relaxed_in": "r²SCAN+U (U = 1 eV on Np)", "before_relaxation": {"source": "a calculated one, made by putting other elements into a structure from the Materials Project or the Crystallography Open Database and relaxing it with the learned potential PET-OMat", "space_group": "Cmmm", "cell": {"a": 6.632, "b": 6.637, "c": 3.476}, "sites": [["Zn", "2a", 0, 0, 0], ["Np", "2c", 0.5, 0, 0.5], ["O", "4h", 0.2074, 0, 0.5], ["O", "4i", 0, 0.3054, 0]]}}, "notes_on_the_results": {"notes": ["Through its 6 O, Zn shares edges with 2 Zn, and corners with 8 Np. Through its 6 O, Np shares edges with 2 Np, and corners with 8 Zn.", "Occupations of the f shells' natural orbitals, out of 1 for each spin, with U = 1 eV on Np: Np, majority 1.00, 0.51, 0.31, 0.25, 0.16, 0.13, 0.10 and minority 0.42, 0.23, 0.19, 0.16, 0.10 × 2, 0.01. These 5f orbitals are found without spin–orbit coupling, which would mix them, so the real states are combinations of them.", "The electrons with a U may settle in several states, and this is the lowest that a search found in this cell."]}, "run_times": {"relaxation_and_ground_state": ["r²SCAN+U single point, 18 runs: from 4 s (6 atoms, 72 k-points, light settings) to 32 s (6 atoms, 512 k-points, spin-polarised) on 4 vCPUs, summing to 3.5 min.", "r²SCAN+U single point (12 atoms, 256 k-points, spin-polarised): 40 s on 16 vCPUs (Intel Xeon).", "r²SCAN+U search for the lowest filling of the orbitals, 2 runs (spin-polarised, light settings): 8 s (6 atoms, 54 k-points) and 17 s (12 atoms, 30 k-points) on 4 vCPUs.", "r²SCAN+U relaxation (6 atoms, 128 k-points, spin-polarised, 9 steps): 33 s on 4 vCPUs (AMD EPYC).", "r²SCAN+U single point with band energies, 3 runs (12 atoms, 256 k-points, spin-polarised): from 37 s (bands at 38 k-points) to 69 s (bands at 130 k-points) on 16 vCPUs (Intel Xeon), summing to 2.5 min.", "r²SCAN+U single point with band energies (12 atoms, 48 k-points, bands at 14 k-points, spin-polarised): 22 s on 4 vCPUs (AMD EPYC).", "r²SCAN+U+SOC single point with band energies, 2 runs (12 atoms, 48 k-points): 64 s (bands at 14 k-points) and 1.9 min (with a search for the band edges over many further k-points) on 16 vCPUs.", "Together these used 2.0 vCPU-hours."]}}